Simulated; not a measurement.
{"formula": "Mg3CdTe4", "space_group": "P-4m2", "property": "point defect", "of": {"defect": "Li on Mg's site", "site": ["Mg", "2f", 0.5, 0.5, 0.2484]}, "method": {"name": "HSE06 supercell at one k-point, with the atoms held where r²SCAN+rVV10 left them after a search in PBEsol, and corrected for its size", "program": "VASP 6.6.1, with our DFT code for the band gap and the permittivities, and pydefect 0.10.1 for the correction", "known_error": "Only two deep acceptors' levels were checked, which were 0.06 and 0.13 eV deeper than measured; it binds localised holes less deeply than our study in r²SCAN, by up to 2 eV in the widest gaps."}, "notes": ["This Li has no valence electron left to give once the defect's charge is −1, so at +1 the further holes are on the host's atoms, some of which may have formed a new bond. Only the nearest neighbours are listed, so longer bonds may be left out.", "The remaining notes are on the crystal's structure and ground state.", "The gap in r²SCAN+rVV10 is typically 20 to 30% too narrow, by our tests.", "With spin–orbit coupling a gap in r²SCAN+rVV10 is usually too narrow, so it needn't be nearer the real one than the gap without."], "caution": "Some of these results are doubtful; see the notes after them.", "values": {"host_band_gap_eV": 2.77, "stable_charges": null, "transition_levels": [{"charges": "+1/-1", "above_valence_band_eV": null, "below_conduction_band_eV": null}]}, "structure": {"cell": {"a": 4.571, "c": 12.894}, "sites": [["Mg", "1a", 0, 0, 0], ["Mg", "2f", 0.5, 0.5, 0.2484], ["Cd", "1d", 0, 0, 0.5], ["Te", "2g", 0, 0.5, 0.1243], ["Te", "2g", 0, 0.5, 0.6285]], "relaxed_in": "r²SCAN+rVV10", "starting_structure": "a calculated one, made by putting other elements into a structure from the Materials Project or the Crystallography Open Database and relaxing it with the learned potential PET-OMat"}, "ground_state": {"method": "r²SCAN+rVV10", "program": "our DFT code", "energy_above_hull_meV_per_atom": 2, "magnetic_order": "none"}, "notes_on_the_results": {"notes": ["Charges from +1 to −1 were calculated, in a supercell of 48 atoms whose images lie 10.2 Å apart. There, at one mean-value k-point, away from Γ, VASP relaxed nine defect structures with PBEsol, and then, with r²SCAN+rVV10, the best at each charge that the defect held. A relaxation stops, often at its first step in the second functional, once it is predicted to gain under 4 meV more in the first or 8 meV in the second, and that gain is counted. One that runs out of steps may have up to 50 meV left. The size correction (after Kumagai and Oba) uses a static permittivity of 7.8 to 7.9 by axis. Of two sites it is on the one that is lowest at a charge of −1, by 0.01 eV in PBEsol. Its other charges were started only there, and on another site its levels may differ.", "VASP then ran HSE06 on three of the defect's structures and on the perfect cell, with the atoms held. Those are the states that were stable in r²SCAN or might become so, and the hybrid hasn't tested any other charge. The valence-band top is the perfect cell's highest level, moved by r²SCAN's step from its k-point to the true top, and the gap of 2.8 eV is HSE06's by our DFT code. These values leave out spin–orbit coupling, which narrows the ground state's gap by 0.25 eV.", "As the Fermi level rises through the gap, the defect's charge seems to go from +1 to −1. (+1/−1) isn't settled: at a charge of 0, the study in r²SCAN, with self-interaction taken out, traps its hole, and the hybrid binds it less than that study does, and by under 0.6 eV if at all, on a structure from that study. Whatever that state's energy, the charges +1 and −1 cross 0.34 eV above the valence-band top and 2.43 eV below the conduction-band bottom, so the acceptor level is at least that deep. The charge of +1 may not be stable at all, since the state at a charge of 0 may lie lower.", "Counting from the valence-band top, the study from r²SCAN+rVV10's energies, in the same gap, has (0/−1) at 0.55 eV. That study's energy at a charge of 0 isn't plain r²SCAN's, whose self-interaction tends to spread a carrier. The trapped hole's energy is taken from its orbital, as calculated in the same structure without that carrier.", "At a charge of −1, it has 4 Te at 2.73 Å, where Mg had 4 Te at 2.79 Å. At a charge of +1, it has 4 Te at 2.62 to 2.82 Å, where Mg had 4 Te at 2.79 Å, and lies 0.6 Å off the site, and 2 Te atoms have moved 0.9 Å off their sites.", "With self-interaction taken out, the study in r²SCAN traps a hole 0.55 eV from the valence-band top, at a charge of 0. Methods can differ by half an eV or more on such a carrier, even on one structure.", "These further numbers aren't settled. A state at a charge of 0 isn't counted, since a carrier is bound less than in r²SCAN with its self-interaction taken out. If it is counted, then by HSE06's own states, at +1, 0 and −1, the metastable (0/−1) lies 0.27 eV above the valence-band top. The energy of so spread a hole depends on the cell. At its one k-point, the perfect crystal's highest filled level lies 0.11 eV below the valence-band top, and the hole gains up to 0.08 eV by exchange with itself.", "No starting structure put a second hole into the first one's distortion, so a state with two may lie lower than any here, which would deepen its level or add one.", "HSE06 often makes so wide a gap too narrow, by a few tenths of an eV or, in the widest, by over 2 eV, so levels may lie further from one edge or both than is given, and one just inside the true gap may be missed."]}, "run_times": {"this_property": ["Our DFT code, r²SCAN single point, 2 runs (8 atoms): 7 s (32 k-points) and 13 s (128 k-points) on 4 vCPUs (Intel Xeon).", "Our DFT code, r²SCAN single point with band energies, 3 runs (8 atoms): from 9 s (32 k-points, bands at 3 k-points) to 15 s (147 k-points, bands at 4 k-points) on 4 vCPUs, summing to 38 s.", "Our DFT code, HSE06 single point with band energies (8 atoms, 36 k-points, bands at 2 k-points): 54 s on 16 vCPUs (AMD EPYC).", "Our DFT code, r²SCAN DFPT Γ-point phonons, permittivity and Born charges with their ground state (8 atoms, 72 k-points, further k-points of its own for the field's response): 49 s on 16 vCPUs (AMD EPYC).", "pydefect, finite-size charge corrections, 17 runs: 2 to 3 s each on 4 vCPUs, summing to 35 s.", "Its runs, timed or not, include those on the perfect crystal, and the semilocal search for the defect's structures."]}}